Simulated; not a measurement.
{"formula": "Y2MgS4", "space_group": "Fd-3m", "property": "point defect", "of": {"defect": "Y on Mg's site"}, "method": {"name": "HSE06 supercell at one k-point, with the atoms held where r²SCAN left them after a search in PBEsol, and corrected for its size", "program": "VASP 6.6.1, with our DFT code for the band gap and the permittivities, and pydefect 0.10.1 for the correction"}, "notes": ["Charges from +1 to −1 were calculated, in a supercell of 56 atoms whose images lie 11.1 Å apart. There, at one mean-value k-point, away from Γ, VASP relaxed nine defect structures with PBEsol, and then, with r²SCAN, the best at each charge that the defect held. A relaxation stops, often at its first step in the second functional, once it is predicted to gain under 4 meV more in the first or 8 meV in the second, and that gain is counted. One that runs out of steps may have up to 50 meV left. The size correction (after Kumagai and Oba) uses a static permittivity of 11.8.", "Only the nearest neighbours are listed, so longer bonds may be left out.", "The remaining notes are on the crystal's structure and ground state.", "The gap in r²SCAN is typically 20 to 30% too narrow, by our tests."], "caution": "Some of these results are doubtful; see the notes after them.", "structure": {"origin_choice": 2, "cell": {"a": 11.141}, "sites": [["Y", "16c", 0, 0, 0], ["Mg", "8b", 0.375, 0.375, 0.375], ["S", "32e", 0.2456, 0.2456, 0.2456]], "relaxed_in": "r²SCAN", "starting_structure": "a calculated one from the Materials Project"}, "values": {"host_band_gap_eV": 2.78, "stable_charges": [1, 0], "further_charges_may_be_stable": true, "transition_levels": [{"charges": "+1/0", "above_valence_band_eV": 2.74, "below_conduction_band_eV": 0.04, "kind": "shallow donor"}]}, "ground_state": {"method": "r²SCAN", "program": "our DFT code", "energy_above_hull_meV_per_atom": 11, "magnetic_order": "none"}, "notes_on_the_results": {"notes": ["VASP then ran HSE06 on two of the defect's structures and on the perfect cell, with the atoms held. Those are the states that were stable in r²SCAN or might become so, and the hybrid hasn't tested any other charge. The valence-band top is the perfect cell's highest level, moved by r²SCAN's step from its k-point to the true top, and the gap of 2.8 eV is HSE06's by our DFT code.", "As the Fermi level rises through the gap, the defect's charge goes from +1 to 0. (+1/0) is shallow: no deeper state of its electron was found, and a hydrogen-like model with a calculated band mass of 0.46 free-electron masses binds it by roughly 0.045 eV. No negative state was found to be stable in the gap.", "Counting from the valence-band top, the study from r²SCAN's energies, in the same gap, has (+1/0) shallow, about 0.045 eV from the conduction-band bottom by a hydrogen-like model.", "At a charge of +1, it has 4 S at 2.62 Å, where Mg had 4 S at 2.50 Å.", "In HSE06 some of the charge is in a band at a charge of 0, so that state is left out.", "At a charge of −1 the extra electrons spread widely from each of the search's usual starting structures that settled in PBEsol, whose conduction band lies too low. So three distorted starting structures were relaxed again at a k-point where that band lies 0.67 eV higher. None gave a settled structure with those electrons localised in the gap. A DX centre isn't ruled out.", "These further numbers aren't settled. A state at a charge of 0 isn't counted, since some of the charge is in a band. If it is counted, then by HSE06's own states, at +1 and 0, (+1/0) lies 0.22 eV inside the conduction band. The energy of so spread an electron depends on the cell. At its one k-point, the perfect crystal's lowest empty level lies 0.42 eV above the conduction-band bottom, and the electron gains up to 0.09 eV by exchange with itself.", "A shallow level's depth isn't the hybrid's own, since the model takes its mass and permittivity from the study in r²SCAN. HSE06 often makes so wide a gap too narrow, by a few tenths of an eV or, in the widest, by over 2 eV, so levels may lie further from one edge or both than is given, and one just inside the true gap may be missed."], "on_the_method": {"known_error": "This sort of defect wasn't checked systematically, but donors' levels deeper than 0.1 eV were 0.3 eV from measured ones on average, and anion vacancies' 0.5 eV."}}, "run_times": {"this_property": ["Our DFT code, r²SCAN single point (14 atoms, 3×3×3 k-mesh): 5 s on 4 vCPUs (Intel Xeon).", "Our DFT code, HSE06 single point (14 atoms, 3×3×3 k-mesh): 12 s on 16 vCPUs (AMD EPYC).", "Our DFT code, r²SCAN single point with band energies (14 atoms, 4×4×4 k-mesh, bands at 4 k-points): 7 s on 4 vCPUs (Intel Xeon).", "Our DFT code, r²SCAN DFPT Γ-point phonons, permittivity and Born charges with their ground state (14 atoms, 4×4×4 k-mesh, further k-points of its own for the field's response): 35 s on 16 vCPUs (AMD EPYC).", "pydefect, finite-size charge corrections, 9 runs: 2 to 4 s each on 4 vCPUs (AMD EPYC), summing to 28 s.", "Its runs, timed or not, include those on the perfect crystal, and the semilocal search for the defect's structures."]}}